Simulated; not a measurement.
{"formula": "Au3Bi2Sb", "space_group": "Cmcm", "property": "Mössbauer parameters", "of": {"nucleus": "121Sb"}, "method": {"name": "r²SCAN+rVV10", "program": "dft", "known_error": "In our tests its isomer shifts missed 16 measured ones by 0.5 mm/s on average, and its quadrupole couplings missed 83 measured ones of various elements, three of them Sb's, by 10% in the median."}, "notes": ["The parameters are for atoms at rest. Velocities are for the γ ray of 37.13 keV. The coupling is eQVzz, for the ground level's tabulated quadrupole moment Q of −543 mb (Stone, IAEA, INDC(NDS)-0833, 2021).", "The isomer shift is against InSb, from the density at the nucleus by a straight line that is fitted to the measured shifts of 16 sites. In our tests that line put InSb itself at +0.47 mm/s, and not at zero. How well it ranks similar crystals hasn't been tested.", "Spin–orbit coupling is left out, which can move the gradients at and beside Au, Bi and Sb. In our tests it moved some heavy elements' by next to nothing, and Bi's in Bi₂Se₃ by over half."], "structure": {"cell": {"a": 13.646, "b": 7.757, "c": 5.558}, "sites": [["Au", "4a", 0, 0, 0], ["Au", "8e", 0.3468, 0, 0], ["Bi", "8g", 0.1723, 0.1607, 0.25], ["Sb", "4c", 0, 0.6761, 0.25]], "relaxed_in": "r²SCAN+rVV10", "starting_structure": "a calculated one from the Alexandria database"}, "values": {"sites": {"Sb": {"isomer_shift_mm_per_s": -2.29, "quadrupole_coupling_mm_per_s": 1.7, "Vzz_1e21_V_per_m2": -3.87, "asymmetry": 0.38, "Vzz_axis": "along c"}}}, "ground_state": {"method": "r²SCAN+rVV10", "program": "dft", "energy_above_hull_meV_per_atom": 19, "magnetic_order": "none"}, "notes_on_the_results": {"notes": ["By Löwdin's projections, Sb's valence shell holds 1.86 s and 3.45 p electrons, of which the p orbital along the axis of Vzz holds 1.17 electrons, and the two across it 1.14 each on average. These counts move charge from anions to cations, so they compare only between sites with like neighbours, and to about 0.03 electron. In our tests an imbalance of under 0.2 electron followed the gradient poorly. In a few test crystals an s electron was worth about −19 mm/s of shift, and a p electron +1."]}, "run_times": {"this_property": ["r²SCAN+rVV10 single point with electric field gradients, 2 runs (12 atoms): 13 s (320 k-points) and 22 s (640 k-points) on 16 vCPUs (AMD EPYC).", "r²SCAN+rVV10 single point (12 atoms, 320 k-points): 19 s on 16 vCPUs (AMD EPYC).", "Together these used 14 vCPU-minutes."]}}